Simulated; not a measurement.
{"formula": "Ba3BiN", "space_group": "P6_3/mmc", "property": "surface energy and band edges", "of": {"face": "(1 1 -2 0)", "termination": "Ba, with BaBiN at 1.81 Å beneath it as cut"}, "method": {"name": "r²SCAN+rVV10 on a slab, with HSE06 for the band edges that are marked so", "program": "dft", "known_error": "In our tests on ten faces, ionisation energies were on average 0.4 eV off in HSE06 and 0.8 in r²SCAN, and up to 1.1 and 1.7 too low (MgO), and seven faces' affinities 0.3 and 0.4 eV off on average, and up to 0.9 and 1.2; the surface energy is untested."}, "notes": ["The band edges are the crystal's own, and leave out the face's states in the gap.", "The cut parts a slightly buckled plane of atoms, and a face that ends in the whole plane can have very different values.", "The cut breaks 18.2 Ba–Bi (3.81 to 4.05 Å) bonds per nm², for the two new faces together.", "The slab is bare and stoichiometric. A learned potential (PET-OMat) chose its cut and starting positions, from which r²SCAN+rVV10 relaxed it, with its middle held. A reconstruction may have been missed.", "The remaining notes are on the crystal's structure and ground state.", "Without spin–orbit coupling, the gap in r²SCAN+rVV10 of a compound of Pb, Bi or Po can be far wider than the real one, as it is in PbTe and Bi₂Te₃.", "With spin–orbit coupling a gap in r²SCAN+rVV10 is usually too narrow, so it needn't be nearer the real one than the gap without."], "caution": "The crystal's structure or ground state is in some doubt; see the notes after the results.", "structure": {"cell": {"a": 7.616, "c": 6.668}, "sites": [["Ba", "6h", 0.8413, 0.6826, 0.25], ["Bi", "2c", "1/3", "2/3", 0.25], ["N", "2a", 0, 0, 0]], "relaxed_in": "r²SCAN+rVV10", "starting_structure": "a calculated one from the Materials Project", "slab": {"atoms": 50, "thickness_A": 19.0, "surface_cell": {"a": 6.67, "b": 13.19, "gamma": 90.0}}}, "values": {"surface_energy_J_per_m2": 0.68, "ionisation_energy_eV": 2.24, "electron_affinity_eV": 1.17, "ionisation_energy_hse06_eV": 2.22, "electron_affinity_hse06_eV": 0.81, "gap_at_face_eV": 0.26, "empty_surface_states_below_conduction_bottom_eV": 0.81, "tensile_surface_stress_averaged_over_directions_N_per_m": -0.1, "outer_atoms_move_out_from_slab_middle_A": {"Ba": -0.24}}, "ground_state": {"method": "r²SCAN+rVV10", "program": "dft", "energy_above_hull_meV_per_atom": 0, "magnetic_order": "none"}, "notes_on_the_results": {"notes": ["The values leave out spin–orbit coupling, which takes the crystal's gap from 1.06 to 0.74 eV, and can move both band edges.", "The remaining notes are on the crystal's structure and ground state.", "Learned potentials relaxed some other structures of this formula and put them higher, and DFT didn't calculate them, so one may still be lower."]}, "run_times": {"this_property": ["The learned potential PET-OMat, first guess at the structure, which DFT may not use (10 atoms): 9 s on 4 vCPUs (AMD EPYC).", "The learned potential PET-OMat, screening and relaxations of candidate slabs, 3 runs (at most 128 atoms): from 34 s (1 face) to 4.7 min (12 faces) on 16 vCPUs (Intel Xeon), summing to 6.5 min.", "r²SCAN+rVV10 relaxation in a fixed cell, 6 runs (cell with vacuum): from 13 s (20 atoms, 9 k-points, 4 steps) to 3.5 min (100 atoms, 6 k-points, 6 steps) on 16 vCPUs (AMD EPYC), summing to 6.8 min.", "r²SCAN+rVV10 single point, 12 runs: from 8 s (20 atoms, 48 k-points) to 3.6 min (50 atoms, 48 k-points, cell with vacuum) on 16 vCPUs (AMD EPYC), summing to 9.5 min.", "r²SCAN+rVV10 single point, 4 runs: from 12 s (10 atoms, 135 k-points) to 23 s (20 atoms, 9 k-points, cell with vacuum) on 4 vCPUs (AMD EPYC), summing to 69 s.", "r²SCAN+rVV10 single point with band energies, 3 runs (cell with vacuum): from 38 s (30 atoms, 20 k-points, bands at 16 k-points) to 4.0 min (100 atoms, 6 k-points, bands at 14 k-points) on 16 vCPUs (AMD EPYC), summing to 5.9 min.", "r²SCAN+rVV10 single point with band energies, 2 runs (10 atoms, bands at 1 k-point): 8 s (3×3×3 k-mesh) and 10 s (4×4×4 k-mesh) on 4 vCPUs (AMD EPYC).", "HSE06 single point with band energies (10 atoms, 4×4×4 k-mesh, bands at 1 k-point): 26 s on 16 vCPUs (AMD EPYC).", "HSE06 single point, 2 runs (cell with vacuum): 5.2 min (20 atoms, 9 k-points) and 25 min (30 atoms, 6 k-points) on 16 vCPUs (AMD EPYC).", "HSE06 single point (60 atoms, 4 k-points, cell with vacuum): 36 min on 32 vCPUs (AMD EPYC).", "Together these used 35 vCPU-hours.", "These runs were for 4 cuts of its faces together."]}}